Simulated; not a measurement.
{"material": "amorphous Sb₁₅Ge₁₃Te₄₈Se₂₄", "nominal_atomic_percent": {"Ge": 13.0, "Sb": 15.0, "Se": 24.0, "Te": 48.0}, "how_its_cells_were_made": "A learned potential (a NEP) cooled 6 melts of about 100 atoms (starting temperature 1200 K) at 0.7 K/ps, under 0.3 GPa, and another, PET-MAD, annealed them. VASP, in r²SCAN+rVV10 without spin, then relaxed each glass's atoms and volume at 0 K. The melts were cooled under a load, which was chosen to bring six trial glasses near their measured densities. So fast a quench leaves more disorder than a real glass has, and the composition may really crystallise or unmix.", "cell": "Number 6 of 6. One cell's values scatter about the glass's.", "atoms_in_the_cell": {"Ge": 13, "Sb": 16, "Se": 24, "Te": 49}, "structure": {"method": "A learned potential's quench, last relaxed in r²SCAN+rVV10 by our DFT code.", "cubic_cell_side_angstrom": 15.172, "positions_angstrom": {"Ge": [[4.14, 6.81, 3.49], [4.93, 12.04, 8.41], [6.29, 9.64, 13.56], [10.35, 7.18, 13.1], [8.83, 4.33, 9.9], [7.17, 11.3, 0.9], [8.27, 7.44, 11.7], [0.7, 0.27, 6.25], [1.2, 0.06, 2.51], [1.67, 7.95, 10.97], [12.74, 0.69, 11.59], [0.25, 11.86, 0.93], [4.07, 9.71, 6.03]], "Sb": [[10.71, 12.01, 6.06], [10.77, 9.04, 9.82], [7.17, 8.86, 4.4], [2.29, 12.62, 8.07], [4.07, 1.74, 10.06], [1.7, 4.72, 9.18], [11.77, 13.21, 13.61], [2.4, 10.9, 13.01], [12.93, 2.66, 8.9], [4.3, 5.65, 12.32], [10.8, 14.57, 2.45], [7.02, 4.42, 3.11], [0.52, 8.5, 3.83], [11.66, 9.12, 0.46], [6.74, 3.07, 6.89], [10.38, 6.23, 6.65]], "Se": [[5.17, 10.06, 0.41], [14.97, 11.04, 13.95], [3.8, 7.35, 5.77], [9.01, 2.71, 8.17], [11.93, 0.64, 13.82], [1.42, 10.3, 10.67], [9.78, 7.31, 0.23], [5.24, 10.73, 4.24], [14.01, 2.68, 11.31], [8.42, 9.68, 10.87], [3.08, 6.96, 9.35], [14.52, 10.6, 2.84], [1.94, 10.68, 6.38], [6.69, 7.3, 13.52], [10.5, 12.65, 0.72], [2.97, 14.66, 6.53], [5.43, 9.78, 7.96], [4.95, 10.06, 11.63], [11.15, 0.95, 9.87], [3.85, 3.51, 8.18], [11.87, 8.95, 12.78], [6.25, 7.32, 2.47], [8.21, 10.97, 13.95], [2.4, 7.57, 13.16]], "Te": [[14.0, 6.44, 2.59], [0.24, 1.19, 8.59], [6.57, 13.78, 1.51], [10.47, 3.49, 1.26], [11.93, 8.6, 3.48], [10.15, 0.93, 5.33], [14.48, 6.85, 10.69], [2.82, 13.66, 11.95], [13.94, 8.3, 8.39], [0.7, 1.94, 4.26], [11.77, 3.34, 5.38], [12.66, 2.79, 2.8], [8.82, 10.21, 2.61], [7.8, 0.03, 12.78], [1.15, 5.13, 1.22], [5.84, 12.54, 10.82], [2.79, 12.27, 1.09], [2.33, 1.26, 0.47], [5.77, 2.94, 12.05], [7.28, 6.34, 9.51], [11.61, 11.71, 9.38], [8.59, 3.58, 12.38], [9.93, 6.75, 3.89], [14.49, 13.33, 5.58], [12.24, 14.4, 6.78], [9.57, 13.36, 11.73], [4.22, 4.23, 3.66], [6.38, 13.74, 7.0], [5.59, 14.08, 14.14], [13.44, 6.33, 6.53], [7.37, 1.77, 4.4], [14.18, 14.07, 1.57], [7.28, 5.7, 6.16], [2.74, 13.43, 3.6], [2.15, 3.74, 11.81], [9.1, 12.55, 8.26], [14.1, 13.69, 11.25], [0.07, 2.78, 0.14], [4.19, 4.9, 15.1], [8.97, 1.11, 1.12], [0.64, 14.79, 13.2], [6.62, 0.01, 9.46], [11.52, 4.84, 12.69], [6.43, 3.27, 0.47], [8.9, 13.45, 4.32], [13.84, 7.4, 0.0], [11.29, 5.31, 9.95], [2.51, 8.11, 1.92], [9.6, 8.88, 7.21]]}}, "density": {"method": "The volume that VASP's r²SCAN+rVV10 gave after the learned potential's quench.", "known_error": "It was about 4% under the measured density in 32 chalcogenide glasses and films.", "g_per_cm3": 5.25}, "thermal_conductivity": {"method": "Calculated by the harmonic theory of Allen and Feldman, in r²SCAN+rVV10 without spin, by our plane-wave PAW DFT code. That relaxed the cell's atoms again at its volume, to 0.003 eV/Å, and found its force constants by perturbation theory, at 300 eV and Γ. They were interpolated to 4×4×4 wavevectors, with the long-ranged forces of the Born charges. A mode's diffusivity sums its couplings to the others by the heat flux, and we gave that sum's delta function a Gaussian's standard deviation of 0.29 meV, which is four spacings of the lower half of the modes. The modes have Bose–Einstein statistics, and the structure is frozen at every temperature. Anharmonicity, the long free paths of sound waves, any electrons' heat and a film's interfaces are left out.", "known_error": "It usually reads low, and it failed its check on changes. For about 35 chalcogenide glasses and films at room temperature, it gave a median of about 0.75 of the measured value, and 0.6 to 1.15 for eight in ten. Most bulk selenides read about 0.7, as did Ge₂Sb₂Te₅, the best-measured film, while one laboratory's films and two Te-rich glasses mostly read high. It followed the changes among bulk Ge–Ga–Se glasses, but among like tellurides it did worse than assuming none. Other temperatures are unchecked, and many such glasses soften or crystallise below 600 K.", "at_300_k_w_per_m_k": 0.125, "along_x_y_and_z_at_300_k_w_per_m_k": [0.117, 0.131, 0.128], "by_temperature_w_per_m_k": {"100 K": 0.117, "150 K": 0.122, "200 K": 0.124, "250 K": 0.125, "300 K": 0.125, "400 K": 0.125, "500 K": 0.126, "600 K": 0.126}}, "dielectric_response": {"method": "Perturbation theory in r²SCAN+rVV10 by our DFT code, on one shifted k-point, with the ions' part from the harmonic modes at Γ. One soft mode can dominate that part in a cell.", "known_error": "These weren't checked against measurements, and defect levels in a quenched cell's gap can inflate them. In 99 chalcogenide cells the electronic constant was a median 6% above that of a method in VASP, and the static one 9%. In this cell, the program warned that the k-points may be too few for this response.", "electronic_dielectric_constant": 13.2, "static_dielectric_constant": 28.0, "mean_born_charges_e": {"Ge": 2.32, "Sb": 3.07, "Se": -1.9, "Te": -0.69}}, "run_times": ["r²SCAN+rVV10 relaxation, perturbation theory with a field and Allen–Feldman sums in our DFT code (102 atoms): 3,396 s on 16 vCPUs (AMD EPYC)."]}